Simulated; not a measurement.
{"series": "The structure and bands of amorphous In–Ga–Zn oxides with Ga:Zn = 1:3", "what_changes": "In's share of the cations, and the rate of cooling where the members' names differ in it", "about": "These values are gathered from the members' own records, and the series may have further members that aren't given here. A pair of members is compared in the methods that have both. The methods disagree on it if two put it in opposite orders, each by more than any stated margin, and it's otherwise too close to tell if one is within that margin. Signs are counted likewise. A percentage is null where the mean size is within the margin. Agreement between methods doesn't show that they're right.", "quantities": [{"quantity": "gap, in eV", "methods_and_checks": ["Plane-wave PAW calculations in the DFT code, on periodic amorphous cells of about 72 metal atoms, which a learned potential quenched and r²SCAN relaxed. The other methods are single points there, and the nuclei are at rest. DD-PBE0 has 1/ε∞ of exact exchange, and HISS is a double range-separated hybrid. DD-RSH-CAM has Thomas and Fermi's range here, counting the d shells, which isn't fitted to ε(q) as the published method's is. Each value is from six to eight cells, which the methods share, so they can agree on a difference that is only the cells' scatter. Cells that began to crystallise were dropped, and r²SCAN aged the rest by keeping the lower forms that passing defects set off. Real films are sputtered or grown, and not quenched. The gap is from the highest filled level to the lowest empty one. The former is a localised tail state, so it isn't a Tauc gap. Before any ageing, eight cells of InGaZnO₄ that were three times as large had mean gaps at Γ 11 ± 4% narrower in r²SCAN and 7 ± 2% in HSE06 than eight of this size (with standard errors). So the gap isn't converged in size, probably since a larger cell holds a deeper tail state. Against measured films, r²SCAN's densities of InGaZnO₄, In₂O₃ and Ga₂O₃ were 2.3% off and the peaks of six bond lengths 0.9% (root mean squares), within our bars of 5 and 2%. Ten measured gaps, of eight compositions from In:Ga:Zn 1:0:1 to Ga₂O₃, were compared with the nearest of ours. On average HSE06's were 21% too narrow, which misses our bar of 15%, r²SCAN's 56%, TASK's 25% and those of G₀W₀ on r²SCAN 6%, while HISS's were 8% too wide, DD-PBE0's 9% and DD-RSH-CAM's 34%. A measured gap is an extrapolated onset, which leaves out the tail states that set these. HSE06's changes with composition were off by 18% of the measured changes (0.14 eV), within our bar of 50%. With no bar set, for InGaZnO₄ and Ga₂O₃ the root of DD-PBE0's ε∞ was 3 to 5% under the refractive index at 620 to 980 nm, and that ε∞ with the ions' part was 1 and 10% over the static permittivity. The masses and edges weren't checked."], "members": [{"member": "In:Ga:Zn = 2:1:3, cooled at 10 K/ps", "note": "r²SCAN's standard error over 7 cells is 0.03. The two DD hybrids take 1/ε∞ = 0.26.", "r²SCAN": 1.09, "TASK": 1.98, "HSE06": 2.19, "HISS": 3.1, "DD-PBE0": 2.98, "DD-RSH-CAM": 3.8, "G₀W₀ on r²SCAN": 2.57}, {"member": "In:Ga:Zn = 5:1:3, cooled at 10 K/ps", "note": "r²SCAN's standard error over 6 cells is 0.04. The two DD hybrids take 1/ε∞ = 0.255.", "r²SCAN": 1.08, "TASK": 1.99, "HSE06": 2.14, "HISS": 3.05, "DD-PBE0": 2.88, "DD-RSH-CAM": 3.64, "G₀W₀ on r²SCAN": 2.42}], "agreement": {"margin": 0.1, "all methods": {"on_each_member's_sign": {"agree": 2, "disagree": 0}, "on_each_pair's_order": {"agree": 0, "disagree": 0, "too_close_to_tell": 1}}, "TASK against r²SCAN": {"on_each_member's_sign": {"agree": 2, "disagree": 0}, "on_each_pair's_order": {"agree": 0, "disagree": 0, "too_close_to_tell": 1}, "mean_difference": 0.9, "mean_absolute_difference_as_percent_of_the_mean_size": 82.9, "mean_absolute_difference_in_changes_between_members_as_percent_of_their_mean_size": null}, "HSE06 against r²SCAN": {"on_each_member's_sign": {"agree": 2, "disagree": 0}, "on_each_pair's_order": {"agree": 0, "disagree": 0, "too_close_to_tell": 1}, "mean_difference": 1.08, "mean_absolute_difference_as_percent_of_the_mean_size": 99.5, "mean_absolute_difference_in_changes_between_members_as_percent_of_their_mean_size": null}, "HISS against r²SCAN": {"on_each_member's_sign": {"agree": 2, "disagree": 0}, "on_each_pair's_order": {"agree": 0, "disagree": 0, "too_close_to_tell": 1}, "mean_difference": 1.99, "mean_absolute_difference_as_percent_of_the_mean_size": 183.4, "mean_absolute_difference_in_changes_between_members_as_percent_of_their_mean_size": null}, "DD-PBE0 against r²SCAN": {"on_each_member's_sign": {"agree": 2, "disagree": 0}, "on_each_pair's_order": {"agree": 0, "disagree": 0, "too_close_to_tell": 1}, "mean_difference": 1.84, "mean_absolute_difference_as_percent_of_the_mean_size": 170.0, "mean_absolute_difference_in_changes_between_members_as_percent_of_their_mean_size": null}, "DD-RSH-CAM against r²SCAN": {"on_each_member's_sign": {"agree": 2, "disagree": 0}, "on_each_pair's_order": {"agree": 0, "disagree": 0, "too_close_to_tell": 1}, "mean_difference": 2.63, "mean_absolute_difference_as_percent_of_the_mean_size": 242.9, "mean_absolute_difference_in_changes_between_members_as_percent_of_their_mean_size": null}, "G₀W₀ on r²SCAN against r²SCAN": {"on_each_member's_sign": {"agree": 2, "disagree": 0}, "on_each_pair's_order": {"agree": 0, "disagree": 0, "too_close_to_tell": 1}, "mean_difference": 1.41, "mean_absolute_difference_as_percent_of_the_mean_size": 130.0, "mean_absolute_difference_in_changes_between_members_as_percent_of_their_mean_size": null}}}, {"quantity": "valence edge against a reference at the O atoms, in eV", "methods_and_checks": ["Plane-wave PAW calculations in the DFT code, on periodic amorphous cells of about 72 metal atoms, which a learned potential quenched and r²SCAN relaxed. The other methods are single points there, and the nuclei are at rest. DD-PBE0 has 1/ε∞ of exact exchange, and HISS is a double range-separated hybrid. DD-RSH-CAM has Thomas and Fermi's range here, counting the d shells, which isn't fitted to ε(q) as the published method's is. Each value is from six to eight cells, which the methods share, so they can agree on a difference that is only the cells' scatter. Cells that began to crystallise were dropped, and r²SCAN aged the rest by keeping the lower forms that passing defects set off. Real films are sputtered or grown, and not quenched. An edge's zero is the electrostatic potential within 0.5 Å of the O nuclei, less the free atom's, as a mean. It depends on the PAW datasets, so only changes between films in one method mean anything. Those aren't band offsets, since the zero moves with O's neighbours, as a core level does. Before any ageing, eight cells of InGaZnO₄ that were three times as large had mean gaps at Γ 11 ± 4% narrower in r²SCAN and 7 ± 2% in HSE06 than eight of this size (with standard errors). So the gap isn't converged in size, probably since a larger cell holds a deeper tail state."], "members": [{"member": "In:Ga:Zn = 2:1:3, cooled at 10 K/ps", "note": "r²SCAN's standard error over 7 cells is 0.03. The two DD hybrids take 1/ε∞ = 0.26.", "r²SCAN": -10.05, "TASK": -10.53, "HSE06": -10.89, "HISS": -11.9, "DD-PBE0": -11.37, "DD-RSH-CAM": -12.22}, {"member": "In:Ga:Zn = 5:1:3, cooled at 10 K/ps", "note": "r²SCAN's standard error over 6 cells is 0.03. The two DD hybrids take 1/ε∞ = 0.255.", "r²SCAN": -10.22, "TASK": -10.73, "HSE06": -11.02, "HISS": -12.05, "DD-PBE0": -11.47, "DD-RSH-CAM": -12.27}], "agreement": {"margin": 0.09, "all methods": {"on_each_member's_sign": {"agree": 2, "disagree": 0}, "on_each_pair's_order": {"agree": 0, "disagree": 0, "too_close_to_tell": 1}}, "TASK against r²SCAN": {"on_each_member's_sign": {"agree": 2, "disagree": 0}, "on_each_pair's_order": {"agree": 1, "disagree": 0}, "mean_difference": -0.495, "mean_absolute_difference_as_percent_of_the_mean_size": 4.9, "mean_absolute_difference_in_changes_between_members_as_percent_of_their_mean_size": 17.6}, "HSE06 against r²SCAN": {"on_each_member's_sign": {"agree": 2, "disagree": 0}, "on_each_pair's_order": {"agree": 1, "disagree": 0}, "mean_difference": -0.82, "mean_absolute_difference_as_percent_of_the_mean_size": 8.1, "mean_absolute_difference_in_changes_between_members_as_percent_of_their_mean_size": 23.5}, "HISS against r²SCAN": {"on_each_member's_sign": {"agree": 2, "disagree": 0}, "on_each_pair's_order": {"agree": 1, "disagree": 0}, "mean_difference": -1.84, "mean_absolute_difference_as_percent_of_the_mean_size": 18.2, "mean_absolute_difference_in_changes_between_members_as_percent_of_their_mean_size": 11.8}, "DD-PBE0 against r²SCAN": {"on_each_member's_sign": {"agree": 2, "disagree": 0}, "on_each_pair's_order": {"agree": 1, "disagree": 0}, "mean_difference": -1.28, "mean_absolute_difference_as_percent_of_the_mean_size": 12.7, "mean_absolute_difference_in_changes_between_members_as_percent_of_their_mean_size": 41.2}, "DD-RSH-CAM against r²SCAN": {"on_each_member's_sign": {"agree": 2, "disagree": 0}, "on_each_pair's_order": {"agree": 0, "disagree": 0, "too_close_to_tell": 1}, "mean_difference": -2.11, "mean_absolute_difference_as_percent_of_the_mean_size": 20.8, "mean_absolute_difference_in_changes_between_members_as_percent_of_their_mean_size": 70.6}}}, {"quantity": "conduction edge against a reference at the O atoms, in eV", "methods_and_checks": ["Plane-wave PAW calculations in the DFT code, on periodic amorphous cells of about 72 metal atoms, which a learned potential quenched and r²SCAN relaxed. The other methods are single points there, and the nuclei are at rest. DD-PBE0 has 1/ε∞ of exact exchange, and HISS is a double range-separated hybrid. DD-RSH-CAM has Thomas and Fermi's range here, counting the d shells, which isn't fitted to ε(q) as the published method's is. Each value is from six to eight cells, which the methods share, so they can agree on a difference that is only the cells' scatter. Cells that began to crystallise were dropped, and r²SCAN aged the rest by keeping the lower forms that passing defects set off. Real films are sputtered or grown, and not quenched. An edge's zero is the electrostatic potential within 0.5 Å of the O nuclei, less the free atom's, as a mean. It depends on the PAW datasets, so only changes between films in one method mean anything. Those aren't band offsets, since the zero moves with O's neighbours, as a core level does."], "members": [{"member": "In:Ga:Zn = 2:1:3, cooled at 10 K/ps", "note": "r²SCAN's standard error over 7 cells is 0.01. The two DD hybrids take 1/ε∞ = 0.26.", "r²SCAN": -8.96, "TASK": -8.55, "HSE06": -8.69, "HISS": -8.8, "DD-PBE0": -8.39, "DD-RSH-CAM": -8.42}, {"member": "In:Ga:Zn = 5:1:3, cooled at 10 K/ps", "note": "r²SCAN's standard error over 6 cells is 0.01. The two DD hybrids take 1/ε∞ = 0.255.", "r²SCAN": -9.14, "TASK": -8.74, "HSE06": -8.88, "HISS": -8.99, "DD-PBE0": -8.59, "DD-RSH-CAM": -8.62}], "agreement": {"margin": 0.03, "all methods": {"on_each_member's_sign": {"agree": 2, "disagree": 0}, "on_each_pair's_order": {"agree": 1, "disagree": 0}}, "TASK against r²SCAN": {"on_each_member's_sign": {"agree": 2, "disagree": 0}, "on_each_pair's_order": {"agree": 1, "disagree": 0}, "mean_difference": 0.405, "mean_absolute_difference_as_percent_of_the_mean_size": 4.5, "mean_absolute_difference_in_changes_between_members_as_percent_of_their_mean_size": 5.6}, "HSE06 against r²SCAN": {"on_each_member's_sign": {"agree": 2, "disagree": 0}, "on_each_pair's_order": {"agree": 1, "disagree": 0}, "mean_difference": 0.265, "mean_absolute_difference_as_percent_of_the_mean_size": 2.9, "mean_absolute_difference_in_changes_between_members_as_percent_of_their_mean_size": 5.6}, "HISS against r²SCAN": {"on_each_member's_sign": {"agree": 2, "disagree": 0}, "on_each_pair's_order": {"agree": 1, "disagree": 0}, "mean_difference": 0.155, "mean_absolute_difference_as_percent_of_the_mean_size": 1.7, "mean_absolute_difference_in_changes_between_members_as_percent_of_their_mean_size": 5.6}, "DD-PBE0 against r²SCAN": {"on_each_member's_sign": {"agree": 2, "disagree": 0}, "on_each_pair's_order": {"agree": 1, "disagree": 0}, "mean_difference": 0.56, "mean_absolute_difference_as_percent_of_the_mean_size": 6.2, "mean_absolute_difference_in_changes_between_members_as_percent_of_their_mean_size": 11.1}, "DD-RSH-CAM against r²SCAN": {"on_each_member's_sign": {"agree": 2, "disagree": 0}, "on_each_pair's_order": {"agree": 1, "disagree": 0}, "mean_difference": 0.53, "mean_absolute_difference_as_percent_of_the_mean_size": 5.9, "mean_absolute_difference_in_changes_between_members_as_percent_of_their_mean_size": 11.1}}}, {"quantity": "electron's effective mass, in m₀", "methods_and_checks": ["Plane-wave PAW calculations in the DFT code, on periodic amorphous cells of about 72 metal atoms, which a learned potential quenched and r²SCAN relaxed. The other methods are single points there, and the nuclei are at rest. Each value is from six to eight cells, which the methods share, so they can agree on a difference that is only the cells' scatter. Cells that began to crystallise were dropped, and r²SCAN aged the rest by keeping the lower forms that passing defects set off. Real films are sputtered or grown, and not quenched. The mass is the mean of three at the conduction band's minimum, with no carriers."], "members": [{"member": "In:Ga:Zn = 2:1:3, cooled at 10 K/ps", "note": "r²SCAN's standard error over 7 cells is 0.002.", "r²SCAN": 0.213, "TASK": 0.269, "HSE06": 0.243}, {"member": "In:Ga:Zn = 5:1:3, cooled at 10 K/ps", "note": "r²SCAN's standard error over 6 cells is 0.002.", "r²SCAN": 0.205, "TASK": 0.258, "HSE06": 0.233}], "agreement": {"margin": 0.004, "all methods": {"on_each_member's_sign": {"agree": 2, "disagree": 0}, "on_each_pair's_order": {"agree": 1, "disagree": 0}}, "TASK against r²SCAN": {"on_each_member's_sign": {"agree": 2, "disagree": 0}, "on_each_pair's_order": {"agree": 1, "disagree": 0}, "mean_difference": 0.0545, "mean_absolute_difference_as_percent_of_the_mean_size": 26.1, "mean_absolute_difference_in_changes_between_members_as_percent_of_their_mean_size": 37.5}, "HSE06 against r²SCAN": {"on_each_member's_sign": {"agree": 2, "disagree": 0}, "on_each_pair's_order": {"agree": 1, "disagree": 0}, "mean_difference": 0.029, "mean_absolute_difference_as_percent_of_the_mean_size": 13.9, "mean_absolute_difference_in_changes_between_members_as_percent_of_their_mean_size": 25.0}}}, {"quantity": "optical permittivity ε∞", "methods_and_checks": ["Plane-wave PAW calculations in the DFT code, on periodic amorphous cells of about 72 metal atoms, which a learned potential quenched and r²SCAN relaxed. The other methods are single points there, and the nuclei are at rest. Each value is from six to eight cells, which the methods share, so they can agree on a difference that is only the cells' scatter. Cells that began to crystallise were dropped, and r²SCAN aged the rest by keeping the lower forms that passing defects set off. Real films are sputtered or grown, and not quenched. DD-PBE0's share of exact exchange is here 1.11 over r²SCAN's ε∞ of the cell."], "members": [{"member": "In:Ga:Zn = 2:1:3, cooled at 10 K/ps", "note": "r²SCAN's standard error over 7 cells is 0.03.", "r²SCAN": 4.3, "DD-PBE0": 3.84}, {"member": "In:Ga:Zn = 5:1:3, cooled at 10 K/ps", "note": "r²SCAN's standard error over 6 cells is 0.02.", "r²SCAN": 4.36, "DD-PBE0": 3.92}], "agreement": {"margin": 0.05, "DD-PBE0 against r²SCAN": {"on_each_member's_sign": {"agree": 2, "disagree": 0}, "on_each_pair's_order": {"agree": 1, "disagree": 0}, "mean_difference": -0.45, "mean_absolute_difference_as_percent_of_the_mean_size": 10.4, "mean_absolute_difference_in_changes_between_members_as_percent_of_their_mean_size": 33.3}}}, {"quantity": "ions' part of the static permittivity", "methods_and_checks": ["Plane-wave PAW calculations in the DFT code, on periodic amorphous cells of about 72 metal atoms, which a learned potential quenched and r²SCAN relaxed. The other methods are single points there, and the nuclei are at rest. Each value is from six to eight cells, which the methods share, so they can agree on a difference that is only the cells' scatter. Cells that began to crystallise were dropped, and r²SCAN aged the rest by keeping the lower forms that passing defects set off. Real films are sputtered or grown, and not quenched. The ions' part is harmonic and at fixed strain, and one soft mode can raise it greatly, so a film's is its cells' median."], "members": [{"member": "In:Ga:Zn = 2:1:3, cooled at 10 K/ps", "note": "r²SCAN's standard error over 7 cells is 0.4.", "r²SCAN": 10.5}, {"member": "In:Ga:Zn = 5:1:3, cooled at 10 K/ps", "note": "r²SCAN's standard error over 6 cells is 0.3.", "r²SCAN": 10.4}]}, {"quantity": "density, in g/cm³", "methods_and_checks": ["Plane-wave PAW calculations in the DFT code, on periodic amorphous cells of about 72 metal atoms, which a learned potential quenched and r²SCAN relaxed. The other methods are single points there, and the nuclei are at rest. Each value is from six to eight cells, which the methods share, so they can agree on a difference that is only the cells' scatter. Cells that began to crystallise were dropped, and r²SCAN aged the rest by keeping the lower forms that passing defects set off. Real films are sputtered or grown, and not quenched."], "members": [{"member": "In:Ga:Zn = 2:1:3, cooled at 10 K/ps", "note": "r²SCAN's standard error over 7 cells is 0.04.", "r²SCAN": 6.06}, {"member": "In:Ga:Zn = 5:1:3, cooled at 10 K/ps", "note": "r²SCAN's standard error over 6 cells is 0.03.", "r²SCAN": 6.31}]}, {"quantity": "mean In–O bond, in Å", "methods_and_checks": ["Plane-wave PAW calculations in the DFT code, on periodic amorphous cells of about 72 metal atoms, which a learned potential quenched and r²SCAN relaxed. The other methods are single points there, and the nuclei are at rest. Each value is from six to eight cells, which the methods share, so they can agree on a difference that is only the cells' scatter. Cells that began to crystallise were dropped, and r²SCAN aged the rest by keeping the lower forms that passing defects set off. Real films are sputtered or grown, and not quenched. A metal atom is bonded to each O within 2.65 Å for In, 2.4 for Ga and 2.5 for Zn."], "members": [{"member": "In:Ga:Zn = 2:1:3, cooled at 10 K/ps", "note": "r²SCAN's standard error over 7 cells is 0.004.", "r²SCAN": 2.187}, {"member": "In:Ga:Zn = 5:1:3, cooled at 10 K/ps", "note": "r²SCAN's standard error over 6 cells is 0.002.", "r²SCAN": 2.184}]}, {"quantity": "mean Ga–O bond, in Å", "methods_and_checks": ["Plane-wave PAW calculations in the DFT code, on periodic amorphous cells of about 72 metal atoms, which a learned potential quenched and r²SCAN relaxed. The other methods are single points there, and the nuclei are at rest. Each value is from six to eight cells, which the methods share, so they can agree on a difference that is only the cells' scatter. Cells that began to crystallise were dropped, and r²SCAN aged the rest by keeping the lower forms that passing defects set off. Real films are sputtered or grown, and not quenched. A metal atom is bonded to each O within 2.65 Å for In, 2.4 for Ga and 2.5 for Zn."], "members": [{"member": "In:Ga:Zn = 2:1:3, cooled at 10 K/ps", "note": "r²SCAN's standard error over 7 cells is 0.005.", "r²SCAN": 1.885}, {"member": "In:Ga:Zn = 5:1:3, cooled at 10 K/ps", "note": "r²SCAN's standard error over 6 cells is 0.01.", "r²SCAN": 1.882}]}, {"quantity": "mean Zn–O bond, in Å", "methods_and_checks": ["Plane-wave PAW calculations in the DFT code, on periodic amorphous cells of about 72 metal atoms, which a learned potential quenched and r²SCAN relaxed. The other methods are single points there, and the nuclei are at rest. Each value is from six to eight cells, which the methods share, so they can agree on a difference that is only the cells' scatter. Cells that began to crystallise were dropped, and r²SCAN aged the rest by keeping the lower forms that passing defects set off. Real films are sputtered or grown, and not quenched. A metal atom is bonded to each O within 2.65 Å for In, 2.4 for Ga and 2.5 for Zn."], "members": [{"member": "In:Ga:Zn = 2:1:3, cooled at 10 K/ps", "note": "r²SCAN's standard error over 7 cells is 0.004.", "r²SCAN": 2.008}, {"member": "In:Ga:Zn = 5:1:3, cooled at 10 K/ps", "note": "r²SCAN's standard error over 6 cells is 0.003.", "r²SCAN": 2.014}]}, {"quantity": "mean number of bonds of In", "methods_and_checks": ["Plane-wave PAW calculations in the DFT code, on periodic amorphous cells of about 72 metal atoms, which a learned potential quenched and r²SCAN relaxed. The other methods are single points there, and the nuclei are at rest. Each value is from six to eight cells, which the methods share, so they can agree on a difference that is only the cells' scatter. Cells that began to crystallise were dropped, and r²SCAN aged the rest by keeping the lower forms that passing defects set off. Real films are sputtered or grown, and not quenched. A metal atom is bonded to each O within 2.65 Å for In, 2.4 for Ga and 2.5 for Zn."], "members": [{"member": "In:Ga:Zn = 2:1:3, cooled at 10 K/ps", "note": "r²SCAN's standard error over 7 cells is 0.06.", "r²SCAN": 5.52}, {"member": "In:Ga:Zn = 5:1:3, cooled at 10 K/ps", "note": "r²SCAN's standard error over 6 cells is 0.03.", "r²SCAN": 5.53}]}, {"quantity": "mean number of bonds of Ga", "methods_and_checks": ["Plane-wave PAW calculations in the DFT code, on periodic amorphous cells of about 72 metal atoms, which a learned potential quenched and r²SCAN relaxed. The other methods are single points there, and the nuclei are at rest. Each value is from six to eight cells, which the methods share, so they can agree on a difference that is only the cells' scatter. Cells that began to crystallise were dropped, and r²SCAN aged the rest by keeping the lower forms that passing defects set off. Real films are sputtered or grown, and not quenched. A metal atom is bonded to each O within 2.65 Å for In, 2.4 for Ga and 2.5 for Zn."], "members": [{"member": "In:Ga:Zn = 2:1:3, cooled at 10 K/ps", "note": "r²SCAN's standard error over 7 cells is 0.05.", "r²SCAN": 4.26}, {"member": "In:Ga:Zn = 5:1:3, cooled at 10 K/ps", "note": "r²SCAN's standard error over 6 cells is 0.1.", "r²SCAN": 4.27}]}, {"quantity": "mean number of bonds of Zn", "methods_and_checks": ["Plane-wave PAW calculations in the DFT code, on periodic amorphous cells of about 72 metal atoms, which a learned potential quenched and r²SCAN relaxed. The other methods are single points there, and the nuclei are at rest. Each value is from six to eight cells, which the methods share, so they can agree on a difference that is only the cells' scatter. Cells that began to crystallise were dropped, and r²SCAN aged the rest by keeping the lower forms that passing defects set off. Real films are sputtered or grown, and not quenched. A metal atom is bonded to each O within 2.65 Å for In, 2.4 for Ga and 2.5 for Zn."], "members": [{"member": "In:Ga:Zn = 2:1:3, cooled at 10 K/ps", "note": "r²SCAN's standard error over 7 cells is 0.04.", "r²SCAN": 4.17}, {"member": "In:Ga:Zn = 5:1:3, cooled at 10 K/ps", "note": "r²SCAN's standard error over 6 cells is 0.03.", "r²SCAN": 4.24}]}, {"quantity": "mean number of bonds of O", "methods_and_checks": ["Plane-wave PAW calculations in the DFT code, on periodic amorphous cells of about 72 metal atoms, which a learned potential quenched and r²SCAN relaxed. The other methods are single points there, and the nuclei are at rest. Each value is from six to eight cells, which the methods share, so they can agree on a difference that is only the cells' scatter. Cells that began to crystallise were dropped, and r²SCAN aged the rest by keeping the lower forms that passing defects set off. Real films are sputtered or grown, and not quenched. A metal atom is bonded to each O within 2.65 Å for In, 2.4 for Ga and 2.5 for Zn."], "members": [{"member": "In:Ga:Zn = 2:1:3, cooled at 10 K/ps", "note": "r²SCAN's standard error over 7 cells is 0.02.", "r²SCAN": 3.71}, {"member": "In:Ga:Zn = 5:1:3, cooled at 10 K/ps", "note": "r²SCAN's standard error over 6 cells is 0.01.", "r²SCAN": 3.72}]}]}